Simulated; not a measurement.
{"formula": "KLiNp2Cl8", "space_group": "P-1", "property": "effective masses", "method": {"name": "r²SCAN+rVV10 without spin–orbit coupling or phonons, as the bare bands' conductivity masses, averaged over each edge's carriers at 300 K", "program": "The DFT code and BoltzTraP2 26.3.1"}, "notes": ["A carrier's mass is the harmonic mean over directions.", "The distance to the next band is the least at one k-point, among the states within 0.1 eV of the edge.", "A density-of-states mass is that of one band with both spins which would hold as many carriers.", "The moments are held in their order, which a real crystal may have lost at 300 K. Another order, even of nearly the same energy, can halve or double a heavy mass.", "Values are capped at 50 mₑ. A heavier mass is only rough, and the interpolation's noise can make it far too light.", "In reality an actinide's 5f bands are much changed by spin–orbit coupling and by correlation, which are left out, so the figures for any edge that is made of them are only a rough guide.", "The remaining notes are on the crystal's structure and ground state.", "A partly filled 5f shell has several states in r²SCAN, and a calculation can end in one that is up to 0.1 eV per atom above the lowest, with another gap and another ranking of the magnetic orders.", "The ground state's moments on neptunium are the spins alone, without the orbital moments that spin–orbit coupling brings. The real moments on neptunium, and their order, may be quite different, or they may vanish.", "r²SCAN puts the filled 5f levels of neptunium too high and the empty ones too low, so the real gap may be much wider than r²SCAN's, as it was by 1.5 to 2 eV in our tests of three dioxides.", "With spin–orbit coupling a gap in r²SCAN+rVV10 is usually too narrow, so it needn't be nearer the real one than the gap without.", "r²SCAN+rVV10 can choose the wrong magnetic order, or give one to a crystal that really has none."], "caution": "Some of these results are doubtful; see the notes after them.", "values": {"electron_mass_mₑ": 31, "electron_masses_by_direction_mₑ": {"at 4° from c": 15, "at 11° from a": "over 50", "at 9° from the normal to the ac plane": "over 50"}, "electron_density_of_states_mass_mₑ": 17, "effective_density_of_conduction_states_at_300_K_per_cm3": 1.7e+21, "conduction_bottom_at": "Γ", "distance_to_the_next_conduction_band_of_its_spin_eV": 0.0, "distance_to_the_conduction_bottom_of_the_other_spin_eV": 0.79, "hole_mass_mₑ": 7.7, "hole_masses_by_direction_mₑ": {"at 4° from c": 3.0, "at 22° from [110]": 23, "at 21° from a": "over 50"}, "hole_density_of_states_mass_mₑ": 5.6, "effective_density_of_valence_states_at_300_K_per_cm3": 3.3e+20, "valence_top_at": "Γ", "distance_to_the_next_valence_band_of_its_spin_eV": 0.03, "distance_to_the_valence_top_of_the_other_spin_eV": 2.61}, "structure": {"cell": {"a": 6.294, "b": 6.475, "c": 8.534, "alpha": 90.37, "beta": 91.52, "gamma": 93.42}, "sites": [["K", "1a", 0, 0, 0], ["Li", "1b", 0, 0, 0.5], ["Np", "2i", 0.5012, 0.4985, 0.2594], ["Cl", "2i", 0.2356, 0.1602, 0.2919], ["Cl", "2i", 0.2469, 0.1507, 0.7208], ["Cl", "2i", 0.2616, 0.657, 0.4956], ["Cl", "2i", 0.2709, 0.629, 0.997]], "relaxed_in": "r²SCAN+rVV10", "starting_structure": "a calculated one from the Alexandria database"}, "ground_state": {"method": "r²SCAN+rVV10", "program": "dft", "energy_above_hull_meV_per_atom": 117, "magnetic_order": "ferromagnetic", "kind_of_order_is_decided_in_this_method": false}, "notes_on_the_results": {"notes": ["Electrons, whose edge lies at Γ: 15.2 mₑ at 4° from c, 53 at 11° from a and 86 at 9° from the normal to the ac plane, with a harmonic mean of 31.2. Their density-of-states mass, that of one band with both spins which would hold as many carriers as all their valleys do, is 16.7 mₑ. At the edge's own wavevector, the next band of its spin lies 0.07 eV higher. Among the states within 0.1 eV of the edge, that vertical distance falls to zero. The other spin's edge lies about 0.79 eV higher.", "Holes, whose edge lies at Γ: 2.97 mₑ at 4° from c, 22.8 at 22° from [110] and 91 at 21° from a, with a harmonic mean of 7.66. Their density-of-states mass, that of one band with both spins which would hold as many carriers as all their valleys do, is 5.57 mₑ. At the edge's own wavevector, the next band of its spin lies 0.14 eV lower. Among the states within 0.1 eV of the edge, that vertical distance falls to about 0.03 eV. The other spin's edge lies about 2.61 eV lower.", "The gap of these bands, 1.74 eV, is well under HSE06's, 3.34, so their edges may be other states than the real ones, or have other shapes.", "The interpolation failed our checks on a uniform k-mesh of 150 points, so these masses are from one of 420, with any finer points near the band edges.", "The remaining notes are on the crystal's structure and ground state.", "The magnetic order is undecided, since the lowest states are too close to rank with confidence."], "on_the_method": {"known_error": "We have no test on magnets or on bands as narrow as its electrons' and holes', whose masses depend strongly on the functional, and whose real carriers often hop as small polarons."}}, "run_times": {"this_property": ["r²SCAN+rVV10 single point with band energies, 12 runs (12 atoms, 120 k-points, spin-polarised): from 3.0 min (bands at 211 k-points) to 10 min (bands at 320 k-points) on 16 vCPUs, summing to 76 min.", "BoltzTraP2, band interpolation and Boltzmann transport (12 atoms, 15 bands, 586 irreducible k-points): 8 s on 4 vCPUs (AMD EPYC).", "BoltzTraP2, band interpolation and Boltzmann transport (12 atoms, 15 bands, 1,767 irreducible k-points): 27 s on 32 vCPUs (AMD EPYC).", "Together these used 20 vCPU-hours."]}}